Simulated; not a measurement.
{"formula": "K3WF8", "space_group": "Cmc2_1", "property": "refractive index and optical absorption", "method": {"name": "r²SCAN+U by independent particles, moved to HSE06's gap, without excitons, local fields, phonons or spin–orbit coupling", "program": "dft", "known_error": "We have no test on magnets, and in our tests on 54 other crystals with direct gaps over 1.2 eV, it missed the refractive index measured below the gap by 3% on average."}, "notes": ["In a magnet one shift for all transitions is crude, and those within an ion's own shell, which colour many such crystals, are missing. If p, d or f levels of W form a band edge, spin–orbit coupling mixes them, which can brighten a weak or forbidden transition, though not one that parity forbids, and can shrink the spread between polarisations.", "Spin–orbit coupling, which is left out, may change the gap and this spectrum.", "The onsets share the error of HSE06's gap. In our one test on a magnet of a 4d or 5d metal HSE06's gap was about 2 eV wider than the measured one, and in 44 magnetic insulators of 3d metals it missed by 0.7 eV on average.", "Coordinates of k are in the reciprocal axes of the conventional cell.", "The remaining notes are on the crystal's structure and ground state.", "The gap in r²SCAN+U may be too narrow, but a U on Mo or W can also open a gap in a crystal that is really a metal.", "The magnetic orders were compared without spin–orbit coupling, which is strong on W, and can change which is lowest.", "r²SCAN+U can choose the wrong magnetic order, or give one to a crystal that really has none.", "A U can give moments to a compound with one d electron that really has none, as it does the metal SrVO₃, and VO₂, whose ions really pair.", "With a U, an order of the d orbitals can distort a crystal far more than it really does."], "caution": "Some of these results are doubtful; see the notes after them.", "structure": {"cell": {"a": 8.268, "b": 14.215, "c": 6.233}, "sites": [["K", "4a", 0, 0.1548, 0], ["K", "8b", 0.2285, 0.0769, 0.497], ["W", "4a", 0, 0.3356, 0.5053], ["F", "4a", 0, 0.0002, 0.2399], ["F", "4a", 0, 0.2014, 0.4254], ["F", "4a", 0, 0.3383, 0.1923], ["F", "4a", 0, 0.4423, 0.7031], ["F", "8b", 0.1515, 0.2807, 0.7097], ["F", "8b", 0.2011, 0.3981, 0.4204]], "relaxed_in": "r²SCAN+U (U = 3 eV on W)", "starting_structure": "a guess, made by putting other elements into another crystal's structure, and relaxing or resizing it with learned potentials"}, "values": {"refractive_index_at_long_wavelengths": 1.53, "electronic_permittivity": 2.35, "refractive_index_at_589_nm": 1.55, "refractive_index_at_589_nm_by_polarisation": {"along a": 1.54, "along b": 1.54, "along c": 1.55}, "birefringence_at_long_wavelengths": 0.014, "birefringence_at_589_nm": 0.014, "abbe_number": null, "onset_of_direct_absorption_at_1_per_μm_eV": 3.65, "onset_above_band_gap_eV": 1.61, "onset_of_direct_absorption_at_10_per_μm_eV": 6.22, "direct_absorption_at_589_nm_per_μm": 0.32, "efficiency_of_an_ideal_solar_cell_0.5_μm_thick_by_direct_absorption_percent": 0.7}, "ground_state": {"method": "r²SCAN+U", "program": "dft", "energy_above_hull_meV_per_atom": 0, "magnetic_order": "ferromagnetic", "kind_of_order_is_decided_in_this_method": false}, "notes_on_the_results": {"notes": ["The least direct gap is 2.07 eV, as in HSE06. The band gap in HSE06 is 2.04 eV, and without phonons nothing is absorbed between the two.", "The transition across r²SCAN+U's least direct gap, at the zone-boundary point k = (0, 1, 0), is forbidden or nearly so: its Kane energy 2|p|²/m is under 0.01 eV. No transition at that point up to 3.0 eV higher has a mean Kane energy of 1 eV.", "Direct absorption that is under 1 per μm, but can still matter in a thick piece, begins at the least direct gap of 2.07 eV.", "Some polarisation reaches 1 per μm at 3.64 eV, but from 4.32 to 5.30 eV none does, and only at 5.32 eV do they all. By axis, it is first reached at 3.67 eV along a, 3.64 eV along b and 5.31 eV along c. In between, the strongest absorption falls back to 0.00 per μm, at 4.72 eV.", "Up to 9 eV, the mean ε₂, smoothed by 0.1 eV, has peaks of 0.60 at 6.3 eV, 1.4 at 6.8 eV, 1.2 at 7.4 eV and 1.1 at 8.4 eV.", "Light of 589 nm lies above the direct gap, so the index there is the real part of a complex one, which we haven't tested and which can change fast with the wavelength. The mean index rises by 0.0082 from 656 to 486 nm, for an Abbe number of 66.0, which doesn't count, since the crystal absorbs at or near those wavelengths.", "Sunlight (AM1.5G) offers 13.7 mA/cm² above the band gap of 2.04 eV, of which a film 500 nm thick on a mirror, with no reflection at its front, absorbs 0.5. With only the radiative loss of a perfect absorber with that gap, a film's efficiency would be 0.7%.", "A weaker band lies below the main absorption, and the onset at 1 per μm may be either's.", "The remaining notes are on the crystal's structure and ground state.", "The crystal's relaxation began in space group P6_3mc with 24 atoms in the primitive cell, and didn't keep that symmetry.", "The magnetic order is undecided, since the lowest states are too close to rank with confidence."]}, "run_times": {"this_property": ["HSE06 single point with band energies (24 atoms, 36 k-points, bands at 5 k-points, spin-polarised): 56 s on 16 vCPUs (AMD EPYC).", "HSE06 single point with band energies (24 atoms, 36 k-points, bands at 5 k-points, spin-polarised): 92 s on 32 vCPUs (Intel Xeon).", "PBEsol+U single point, 2 runs (24 atoms, 9 k-points, spin-polarised): 11 to 12 s each on 4 vCPUs (AMD EPYC).", "PBEsol+U search for the lowest filling of the orbitals (24 atoms, 9 k-points, spin-polarised, light settings): 93 s on 4 vCPUs (AMD EPYC).", "r²SCAN+U single point with independent-particle optics (24 atoms, 120 k-points, 60-point k-mesh for the optics, 185 bands, k·p interpolation between the k-points, spin-polarised): 52 s on 16 vCPUs (AMD EPYC).", "r²SCAN+U single point with independent-particle optics (24 atoms, 120 k-points, 1 k-point for the optics, 46 empty bands, spin-polarised): 55 s on 16 vCPUs (AMD EPYC).", "Together these used 1.7 vCPU-hours."]}}